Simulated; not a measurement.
{"material": "amorphous SiO₂/largely crystalline HfO₂ with an oxide layer of Cs", "family": "dipole layers between amorphous silica and largely crystalline hafnia", "design": {"dopant": "Cs", "codopant": null, "share": 50}, "added_cations_1e14_per_cm2": {"Cs": 7.26}, "method": "Learned potentials made this structure. NEP89 quenched the two films, and PET-MAD relaxed them, and then, with every mass set to 25 u, melted the middle of the stack at 5000 K, held it at 3200 K for 4.5 ps, cooled it to 1400 K in 9 ps and then to 100 K, and relaxed it. r²SCAN at 500 eV (PAW, Γ point, dipole correction) then relaxed it for up to 12 steps, towards 0.12 eV/Å. Atoms tagged 0 stayed where the potentials put them, and those tagged 2 moved as one body. The undoped stacks' and crystalline oxides' values were calculated beforehand in the DFT code, with the same PAW files. A threshold shift is the vacuum step of a blank, which is the same stack with a layer of HfO₂, less this stack's.", "check_against_measurements": "This method missed its check: for six elements, differences between mean shifts were 0.32 V off, where 0.25 was allowed and predicting no change gives 0.44. That supports a large change's direction, and not its size. The other quantities are unchecked. No measured shift was compared for Cs.", "limits": "There is no silicon channel, gate metal or fixed charge, and the layer was put at the interface by hand. The potentials have no explicit long-range electrostatics. PET-MAD's energies favour large dipoles more than r²SCAN's do, so it probably exaggerates differences between layers. The slab's free faces can set its gap. The melt's height is fixed by an assumed volume for each oxide, which the added thickness mostly repeats.", "note": "This is one small glass. Its step scatters from glass to glass by 0.6 to 1.2 V, depending on the layer, so only the mean of many is a prediction. A state's shares are as the DFT code divides it among the atoms, and another division would give other shares.", "zero_of_the_shifts": "The blank only adds HfO₂ to HfO₂, which should shift nothing, yet its vacuum step lies 0.26 ± 0.05 V from that of the stack with no layer, for an unknown cause. So the zero of these shifts is unsure by about that much, and those from the blank were mostly more negative than the measured ones.", "threshold_shift_of_all_cells_V": {"mean": -2.41, "standard_error": 0.131, "cells": 118, "mean_from_the_stack_with_no_layer": -2.133}, "r2SCAN": {"vacuum_step_hafnia_less_silica_eV": 2.312, "slab_gap_eV": 1.795, "highest_filled_state_shares": {"O": 0.92, "Si": 0.0, "Hf": 0.05, "Cs": 0.03}, "lowest_empty_state_shares": {"O": 0.7, "Si": 0.25, "Hf": 0.0, "Cs": 0.06}, "threshold_shift_V": -4.236, "largest_force_left_eV_per_angstrom": 0.11, "dopants": {"Cs": {"effective_coordination_number": 4.75, "oxygen_bond_angstrom": 2.939, "share_of_its_oxygens_on_Si": 0.52, "share_of_its_oxygens_on_Hf": 0.48}}, "Si_O_Si_bridges": 48, "oxygens_on_one_Si": 1, "O_O_bonds": 0}, "structure_from_the_learned_potentials": {"cell_angstrom": [10.5, 10.5, 31.0], "elements": "O O O O O Si O Si O O O O Si O Si O Si O Si O O O O Si O Si Si Si O Si O O O Si O Si Si O Si Si O O Si O O Si O Si O O O O O O O Si Si O O O O Si O O O O O O Si O O Si O O O O Hf O Hf Hf Hf Hf O O O O O O O Hf O O O O O O Hf O Hf Hf O O O O O O Hf O O O O Hf O Hf O O O Hf O Hf O O O O Hf O O O O O Hf Hf Hf O O Hf Hf O O Hf O Hf Hf Hf O Cs Cs Cs O Cs Cs O Cs Cs Cs O", "tags": "111010001010100110011111111010010001111111010010001100111010000001000010112111222221212221211121221211112122112121212222221122122212111112112112111111111111", "positions_angstrom": [[4.23, 1.716, 10.658], [2.176, 7.701, 10.078], [6.124, 5.398, 11.769], [7.817, 4.798, 8.263], [0.058, 3.977, 12.372], [1.522, 1.25, 6.512], [5.402, 3.393, 8.006], [4.64, 0.647, 6.643], [6.326, 10.317, 13.013], [2.52, 8.545, 5.692], [4.171, 4.74, 10.076], [1.077, 5.396, 6.993], [4.602, 0.376, 9.756], [9.558, 6.74, 8.224], [8.636, 4.002, 7.107], [9.544, 0.877, 9.548], [3.867, 8.042, 12.576], [3.071, 0.876, 6.398], [10.462, 2.067, 8.866], [4.929, 8.581, 11.508], [0.438, 6.67, 11.768], [7.635, 6.71, 10.1], [4.069, 1.035, 13.245], [9.982, 5.369, 11.738], [10.122, 1.277, 12.008], [1.214, 8.045, 11.343], [5.033, 10.383, 14.003], [1.106, 8.886, 6.409], [8.57, 5.755, 12.46], [4.436, 5.568, 6.011], [0.708, 10.421, 5.949], [0.646, 2.835, 10.112], [4.964, 9.688, 6.01], [10.241, 6.297, 6.805], [1.336, 2.779, 5.906], [6.527, 9.415, 11.658], [4.528, 5.091, 11.649], [8.171, 9.996, 11.357], [3.682, 2.144, 12.141], [9.612, 0.03, 10.982], [3.83, 6.358, 12.422], [9.567, 4.992, 10.21], [2.011, 4.146, 6.539], [2.273, 8.452, 12.502], [1.316, 8.785, 8.036], [4.153, 4.334, 8.491], [2.064, 2.253, 12.26], [5.995, 3.208, 6.482], [0.04, 7.7, 6.027], [4.352, 5.691, 7.632], [4.285, 8.86, 13.957], [0.211, 9.308, 11.045], [7.597, 3.036, 6.376], [9.241, 5.176, 6.137], [3.178, 10.088, 9.733], [0.595, 2.573, 11.7], [7.319, 6.499, 11.689], [9.753, 3.099, 7.848], [7.132, 7.947, 12.305], [5.626, 4.54, 5.617], [3.855, 8.33, 7.931], [4.02, 8.399, 6.301], [4.667, 7.1, 5.565], [5.421, 1.825, 5.878], [1.115, 1.322, 8.057], [6.0, 10.322, 10.337], [2.792, 3.655, 7.892], [5.012, 0.698, 8.228], [2.661, 8.774, 8.953], [3.067, 4.83, 5.497], [4.271, 3.659, 12.416], [8.626, 5.834, 9.193], [8.909, 2.047, 17.915], [7.798, 7.782, 20.663], [2.243, 1.946, 25.502], [5.71, 3.102, 21.179], [3.99, 9.954, 21.294], [3.972, 6.096, 20.007], [7.493, 8.343, 25.075], [2.241, 5.757, 23.979], [0.492, 8.344, 25.077], [0.493, 3.093, 25.077], [7.493, 6.87, 23.687], [7.495, 5.243, 19.786], [0.492, 9.595, 23.492], [0.144, 7.807, 20.588], [0.493, 1.622, 23.687], [5.744, 7.198, 25.501], [0.493, 4.345, 23.494], [5.952, 6.805, 19.958], [9.24, 9.637, 25.448], [3.754, 0.494, 19.655], [2.147, 5.558, 21.866], [0.512, 5.281, 19.84], [9.242, 1.946, 25.501], [9.293, 10.494, 21.775], [3.993, 8.343, 25.078], [7.492, 1.621, 23.687], [7.305, 9.671, 21.252], [5.742, 5.757, 23.979], [1.84, 7.503, 18.277], [2.395, 3.087, 21.452], [5.793, 5.605, 21.85], [5.91, 6.953, 18.068], [2.242, 7.197, 25.503], [0.599, 2.48, 19.834], [5.741, 0.508, 23.976], [9.242, 7.196, 25.502], [5.753, 0.317, 21.922], [2.521, 8.506, 21.057], [3.99, 4.343, 23.496], [0.64, 9.613, 21.369], [7.492, 9.594, 23.491], [2.059, 6.768, 20.2], [3.99, 9.593, 23.494], [8.971, 2.879, 21.06], [2.24, 9.638, 25.451], [2.242, 0.508, 23.977], [0.493, 6.871, 23.688], [9.242, 0.508, 23.976], [5.742, 1.947, 25.502], [5.742, 4.389, 25.453], [0.228, 10.243, 19.421], [9.269, 5.389, 21.882], [7.492, 3.093, 25.077], [3.992, 1.621, 23.688], [10.321, 9.24, 16.413], [3.992, 6.87, 23.691], [7.49, 4.344, 23.494], [2.239, 4.388, 25.454], [7.371, 4.066, 21.445], [9.243, 5.758, 23.978], [9.183, 6.421, 20.092], [3.781, 3.595, 19.344], [7.649, 0.22, 19.675], [2.54, 2.068, 19.349], [4.047, 4.284, 21.237], [9.242, 4.386, 25.45], [2.15, 0.361, 21.878], [9.34, 1.382, 19.623], [5.743, 9.639, 25.45], [0.547, 3.917, 21.349], [0.168, 8.567, 18.137], [3.992, 3.093, 25.078], [5.397, 0.281, 15.464], [3.824, 5.193, 17.078], [4.221, 9.146, 17.511], [0.118, 4.103, 17.202], [5.423, 8.673, 20.583], [8.399, 0.695, 15.438], [1.748, 0.49, 15.242], [9.372, 7.083, 18.195], [7.179, 2.627, 10.632], [7.732, 7.371, 15.902], [5.971, 2.07, 18.166], [2.294, 2.111, 17.462]]}, "structure_after_r2SCAN": {"cell_angstrom": [10.5, 10.5, 31.0], "elements": "O O O O O Si O Si O O O O Si O Si O Si O Si O O O O Si O Si Si Si O Si O O O Si O Si Si O Si Si O O Si O O Si O Si O O O O O O O Si Si O O O O Si O O O O O O Si O O Si O O O O Hf O Hf Hf Hf Hf O O O O O O O Hf O O O O O O Hf O Hf Hf O O O O O O Hf O O O O Hf O Hf O O O Hf O Hf O O O O Hf O O O O O Hf Hf Hf O O Hf Hf O O Hf O Hf Hf Hf O Cs Cs Cs O Cs Cs O Cs Cs Cs O", "tags": "111010001010100110011111111010010001111111010010001100111010000001000010112111222221212221211121221211112122112121212222221122122212111112112112111111111111", "positions_angstrom": [[4.188, 1.759, 10.632], [2.16, 7.695, 10.056], [6.098, 5.429, 11.738], [7.817, 4.798, 8.263], [0.019, 3.978, 12.362], [1.522, 1.25, 6.512], [5.402, 3.393, 8.006], [4.64, 0.647, 6.643], [6.274, 10.319, 13.041], [2.52, 8.545, 5.692], [4.132, 4.752, 10.064], [1.077, 5.396, 6.993], [4.588, 0.414, 9.765], [9.558, 6.74, 8.224], [8.636, 4.002, 7.107], [9.536, 0.879, 9.529], [3.846, 8.046, 12.556], [3.071, 0.876, 6.398], [10.462, 2.067, 8.866], [4.91, 8.571, 11.476], [0.428, 6.67, 11.76], [7.635, 6.72, 10.079], [4.036, 1.03, 13.201], [9.963, 5.378, 11.732], [10.119, 1.278, 11.976], [1.193, 8.046, 11.324], [4.958, 10.372, 14.028], [1.106, 8.886, 6.409], [8.543, 5.758, 12.427], [4.436, 5.568, 6.011], [0.708, 10.421, 5.949], [0.646, 2.841, 10.1], [4.964, 9.688, 6.01], [10.241, 6.297, 6.805], [1.336, 2.779, 5.906], [6.492, 9.43, 11.686], [4.506, 5.104, 11.64], [8.147, 10.023, 11.349], [3.652, 2.157, 12.137], [9.594, 0.03, 10.969], [3.79, 6.363, 12.387], [9.579, 5.001, 10.196], [2.011, 4.146, 6.539], [2.256, 8.464, 12.459], [1.316, 8.785, 8.036], [4.153, 4.334, 8.491], [2.047, 2.308, 12.248], [5.995, 3.208, 6.482], [0.04, 7.7, 6.027], [4.352, 5.691, 7.632], [4.259, 8.835, 13.929], [0.181, 9.295, 11.002], [7.597, 3.036, 6.376], [9.241, 5.176, 6.137], [3.173, 10.098, 9.71], [0.578, 2.582, 11.693], [7.302, 6.522, 11.669], [9.753, 3.099, 7.848], [7.121, 7.968, 12.276], [5.626, 4.54, 5.617], [3.855, 8.33, 7.931], [4.02, 8.399, 6.301], [4.667, 7.1, 5.565], [5.421, 1.825, 5.878], [1.115, 1.322, 8.057], [5.97, 10.367, 10.377], [2.792, 3.655, 7.892], [5.012, 0.698, 8.228], [2.661, 8.774, 8.953], [3.067, 4.83, 5.497], [4.274, 3.668, 12.402], [8.626, 5.834, 9.193], [8.375, 2.022, 18.129], [7.279, 7.696, 20.81], [1.729, 1.839, 25.624], [5.233, 3.024, 21.294], [3.478, 9.865, 21.418], [3.464, 5.999, 20.149], [6.979, 8.237, 25.196], [1.727, 5.651, 24.101], [-0.022, 8.238, 25.199], [-0.021, 2.987, 25.199], [6.979, 6.764, 23.808], [7.016, 5.178, 19.894], [-0.022, 9.489, 23.614], [-0.35, 7.763, 20.655], [-0.021, 1.516, 23.809], [5.229, 7.092, 25.623], [-0.021, 4.238, 23.616], [5.444, 6.716, 20.11], [8.726, 9.531, 25.57], [3.192, 0.37, 19.742], [1.621, 5.453, 21.987], [0.01, 5.23, 19.949], [8.727, 1.839, 25.622], [8.778, 10.421, 21.883], [3.479, 8.237, 25.2], [6.977, 1.514, 23.808], [6.798, 9.587, 21.377], [5.228, 5.65, 24.101], [1.425, 7.458, 18.435], [1.885, 2.999, 21.539], [5.292, 5.518, 21.954], [5.398, 6.848, 18.204], [1.728, 7.09, 25.625], [0.072, 2.45, 19.928], [5.227, 0.401, 24.098], [8.728, 7.09, 25.624], [5.236, 0.218, 22.026], [2.01, 8.402, 21.266], [3.476, 4.237, 23.618], [0.144, 9.532, 21.52], [6.978, 9.488, 23.613], [1.566, 6.691, 20.371], [3.476, 9.487, 23.615], [8.469, 2.789, 21.232], [1.726, 9.532, 25.573], [1.727, 0.402, 24.099], [-0.022, 6.765, 23.81], [8.728, 0.402, 24.098], [5.228, 1.841, 25.623], [5.227, 4.282, 25.575], [-0.223, 10.21, 19.562], [8.772, 5.323, 21.983], [6.978, 2.986, 25.199], [3.478, 1.515, 23.81], [10.064, 9.236, 16.556], [3.478, 6.763, 23.812], [6.976, 4.238, 23.616], [1.725, 4.282, 25.576], [6.88, 4.005, 21.572], [8.728, 5.651, 24.1], [8.682, 6.37, 20.208], [3.3, 3.48, 19.47], [7.168, 0.091, 19.769], [2.014, 1.988, 19.494], [3.552, 4.182, 21.361], [8.728, 4.28, 25.572], [1.642, 0.29, 21.981], [8.844, 1.302, 19.82], [5.229, 9.532, 25.572], [0.037, 3.858, 21.473], [-0.234, 8.523, 18.302], [3.478, 2.986, 25.2], [5.222, 0.27, 15.499], [3.26, 5.127, 17.272], [3.835, 9.096, 17.654], [-0.446, 4.053, 17.384], [4.898, 8.6, 20.644], [8.18, 0.67, 15.796], [1.547, 0.495, 15.449], [8.908, 7.084, 18.304], [7.219, 2.547, 11.28], [7.192, 7.398, 16.197], [5.476, 1.996, 18.356], [1.801, 2.093, 17.58]]}, "run_times": ["melt and quench of 2 cells with the learned potential PET-MAD, 64 runs (156 atoms): 2,062 to 5,764 s each on 4 vCPUs (AMD EPYC, Intel Xeon).", "r²SCAN relaxation, 125 runs (156 atoms): 145 to 1,074 s each on 16 vCPUs (AMD EPYC, Intel Xeon).", "HSE06 single point, 4 runs (156 atoms): 440 to 993 s each on 16 vCPUs (AMD EPYC, Intel Xeon)."]}